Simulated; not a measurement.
{"formula": "Zr3Ti", "space_group": "Pmmn", "property": "electric field gradients and quadrupole couplings", "method": {"name": "r²SCAN", "program": "dft", "known_error": "In our tests on 74 crystals, 83 quadrupole couplings of various elements lay typically 10% from the measured ones, and within 25% four times in five, though small ones can be far off."}, "notes": ["The gradients are for atoms at rest. Vzz is the tensor's principal value of largest size. A coupling is the size of eQVzz/h, for the isotope's tabulated quadrupole moment Q (Stone, IAEA, INDC(NDS)-0833, 2021). A site's number counts its element's sites in the structure's order."], "caution": "Some of these results are doubtful; see the notes after them.", "structure": {"origin_choice": 2, "cell": {"a": 5.022, "b": 6.343, "c": 5.507}, "sites": [["Zr", "2a", 0.25, 0.25, 0.1508], ["Zr", "4e", 0.25, 0.0024, 0.6701], ["Ti", "2b", 0.25, 0.75, 0.1739]], "relaxed_in": "r²SCAN", "starting_structure": "a calculated one from the Open Quantum Materials Database"}, "values": {"sites": {"Zr1": {"Vzz_1e21_V_per_m2": 4.25, "asymmetry": 0.38, "isotope": "91Zr", "quadrupole_coupling_size_MHz": 18.1, "highest_NQR_line_MHz": 5.29}, "Zr2": {"Vzz_1e21_V_per_m2": 4.33, "asymmetry": 0.15, "isotope": "91Zr", "quadrupole_coupling_size_MHz": 18.4, "highest_NQR_line_MHz": 5.5}, "Ti": {"Vzz_1e21_V_per_m2": 1.39, "asymmetry": 0.18, "Vzz_axis": "along a", "isotope": "49Ti", "quadrupole_coupling_size_MHz": 8.3, "highest_NQR_line_MHz": 1.77}}}, "ground_state": {"method": "r²SCAN", "program": "dft", "energy_above_hull_meV_per_atom": 44, "magnetic_order": "none"}, "notes_on_the_results": {"notes": ["At Zr1 and Zr2, a coarser mesh of k-points may change the gradient by up to a quarter, or by 0.04 × 10²¹ V/m² where it is small."]}, "run_times": {"this_property": ["r²SCAN single point with electric field gradients, 2 runs (8 atoms): 11 s (1,008 k-points) and 19 s (2,288 k-points) on 16 vCPUs (AMD EPYC)."]}}